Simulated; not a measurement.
{"material": "amorphous SiO₂/largely crystalline HfO₂ with an oxide layer of 75% Na and 25% Ta", "family": "dipole layers between amorphous silica and largely crystalline hafnia", "design": {"dopant": "Na", "codopant": "Ta", "share": 25}, "added_cations_1e14_per_cm2": {"Na": 5.44, "Ta": 1.81}, "method": "Learned potentials made this structure. NEP89 quenched the two films, and PET-MAD relaxed them, and then, with every mass set to 25 u, melted the middle of the stack at 5000 K, held it at 3200 K for 4.5 ps, cooled it to 1400 K in 9 ps and then to 100 K, and relaxed it. r²SCAN at 500 eV (PAW, Γ point, dipole correction) then relaxed it for up to 12 steps, towards 0.12 eV/Å. Atoms tagged 0 stayed where the potentials put them, and those tagged 2 moved as one body. The undoped stacks' and crystalline oxides' values were calculated beforehand in the DFT code, with the same PAW files. A threshold shift is the vacuum step of a blank, which is the same stack with a layer of HfO₂, less this stack's.", "check_against_measurements": "This method missed its check: for six elements, differences between mean shifts were 0.32 V off, where 0.25 was allowed and predicting no change gives 0.44. That supports a large change's direction, and not its size. The other quantities are unchecked. No measured shift was compared for Na.", "limits": "There is no silicon channel, gate metal or fixed charge, and the layer was put at the interface by hand. The potentials have no explicit long-range electrostatics. PET-MAD's energies favour large dipoles more than r²SCAN's do, so it probably exaggerates differences between layers. The slab's free faces can set its gap. The melt's height is fixed by an assumed volume for each oxide, which the added thickness mostly repeats.", "note": "This is one small glass. Its step scatters from glass to glass by 0.6 to 1.2 V, depending on the layer, so only the mean of many is a prediction. A state's shares are as the DFT code divides it among the atoms, and another division would give other shares.", "zero_of_the_shifts": "The blank only adds HfO₂ to HfO₂, which should shift nothing, yet its vacuum step lies 0.26 ± 0.05 V from that of the stack with no layer, for an unknown cause. So the zero of these shifts is unsure by about that much, and those from the blank were mostly more negative than the measured ones.", "threshold_shift_of_all_cells_V": {"mean": -1.334, "standard_error": 0.088, "cells": 127, "mean_from_the_stack_with_no_layer": -1.066}, "r2SCAN": {"vacuum_step_hafnia_less_silica_eV": -0.055, "slab_gap_eV": 4.078, "highest_filled_state_shares": {"O": 0.95, "Si": 0.0, "Hf": 0.05, "Ta": 0.0, "Na": 0.0}, "lowest_empty_state_shares": {"O": 0.46, "Si": 0.04, "Hf": 0.1, "Ta": 0.32, "Na": 0.08}, "threshold_shift_V": -1.235, "largest_force_left_eV_per_angstrom": 0.102, "dopants": {"Na": {"effective_coordination_number": 4.43, "oxygen_bond_angstrom": 2.386, "share_of_its_oxygens_on_Si": 0.35, "share_of_its_oxygens_on_Hf": 0.65}, "Ta": {"effective_coordination_number": 4.75, "oxygen_bond_angstrom": 1.929, "share_of_its_oxygens_on_Si": 0.1, "share_of_its_oxygens_on_Hf": 0.8}}, "Si_O_Si_bridges": 45, "oxygens_on_one_Si": 6, "O_O_bonds": 0}, "structure_from_the_learned_potentials": {"cell_angstrom": [10.5, 10.5, 28.0], "elements": "O O O Si O Si Si Si Si O O O Si O O Si O O Si O Si O O Si O Si O Si O Si O O O O O Si O O Si O Si O O O O O O Si O O O O O O O Si O Si Si Si Si O Si O O O O O Si O O O O Hf O Hf Hf O O O O O O O O O Hf Hf O O O Hf O Hf O O O O Hf O Hf O O O Hf O Hf Hf O O O O Hf Hf Hf O Hf Hf O Hf O O O Hf Hf Hf O O O Hf O Hf O O O O O O O O Hf O O O Ta O Na O O Na Na Na O Na O O O Na O Ta", "tags": "1010011110010111110000110000100011111101010100100001000111101011010101002212212212222111212111222221221121112122122111121111221212211121211112221111111111111111", "positions_angstrom": [[3.219, 5.618, 9.716], [8.64, 5.703, 7.324], [2.0, 9.721, 8.906], [5.654, 4.928, 6.514], [6.681, 10.021, 8.624], [5.39, 0.397, 8.464], [0.849, 4.027, 11.867], [4.106, 6.71, 10.536], [1.849, 4.958, 9.048], [6.353, 4.644, 7.961], [8.553, 8.902, 7.206], [1.347, 2.486, 12.128], [1.719, 0.686, 8.305], [7.578, 0.43, 11.478], [5.627, 6.981, 13.988], [9.011, 0.648, 10.739], [4.353, 9.786, 7.884], [10.386, 0.354, 11.587], [2.967, 1.622, 5.736], [2.766, 3.223, 5.425], [8.082, 9.222, 8.703], [2.188, 3.916, 7.794], [7.799, 7.916, 9.641], [1.336, 1.098, 11.298], [8.873, 7.211, 5.177], [7.969, 4.474, 8.171], [9.904, 9.843, 5.165], [2.728, 4.519, 6.379], [9.034, 2.206, 10.352], [0.227, 0.651, 5.706], [0.451, 7.987, 6.546], [4.494, 1.259, 5.242], [7.359, 3.329, 12.161], [9.142, 10.176, 9.457], [8.223, 4.516, 9.764], [3.271, 8.812, 8.577], [1.484, 1.484, 9.706], [5.993, 8.971, 11.309], [8.563, 2.838, 5.783], [2.531, 0.179, 11.902], [8.208, 5.837, 5.753], [5.174, 0.795, 10.039], [2.876, 1.287, 7.33], [5.136, 0.631, 12.583], [8.455, 3.114, 7.397], [5.592, 3.574, 5.649], [1.556, 4.956, 12.905], [9.53, 8.482, 5.992], [0.432, 0.506, 7.322], [6.58, 5.996, 5.706], [1.726, 0.815, 5.044], [3.836, 8.178, 9.925], [4.114, 5.325, 6.64], [0.811, 6.047, 8.333], [7.326, 1.817, 5.368], [6.84, 7.627, 10.929], [3.942, 9.093, 13.505], [3.632, 0.167, 13.144], [4.146, 7.494, 13.502], [1.43, 6.865, 7.081], [5.982, 0.1, 11.31], [1.761, 5.754, 5.93], [8.521, 3.574, 11.068], [1.086, 4.291, 10.267], [8.563, 4.352, 5.097], [3.61, 6.869, 12.078], [5.712, 1.647, 7.481], [5.719, 6.49, 10.554], [5.797, 2.002, 5.91], [7.749, 7.199, 12.206], [2.737, 7.598, 7.711], [9.898, 2.016, 5.402], [8.109, 3.052, 21.143], [9.582, 10.052, 22.527], [8.048, 5.159, 14.733], [9.584, 3.052, 22.528], [1.745, 8.301, 21.424], [9.949, 7.285, 14.025], [0.378, 4.8, 22.895], [2.858, 6.551, 21.14], [1.376, 6.614, 17.328], [5.579, 6.553, 20.946], [8.437, 1.303, 22.956], [3.186, 4.802, 22.954], [8.107, 6.555, 21.144], [9.144, 3.185, 17.18], [5.389, 2.911, 18.888], [10.455, 6.589, 18.849], [0.378, 8.302, 22.898], [4.122, 8.292, 19.217], [5.578, 10.052, 20.946], [5.258, 10.105, 18.732], [1.458, 3.217, 17.356], [2.542, 4.856, 17.67], [0.332, 3.051, 20.939], [5.626, 1.301, 22.903], [2.86, 3.052, 21.139], [8.438, 8.304, 22.956], [4.332, 3.05, 22.53], [1.408, 9.582, 17.167], [6.996, 1.303, 21.431], [3.185, 1.302, 22.953], [3.286, 4.475, 15.868], [9.48, 8.427, 18.975], [6.997, 4.803, 21.43], [8.938, 6.597, 17.319], [5.335, 6.503, 18.82], [0.163, 10.167, 18.746], [0.329, 10.05, 20.941], [9.434, 4.815, 19.075], [0.33, 6.552, 20.941], [8.439, 4.804, 22.955], [8.049, 8.506, 17.465], [6.994, 8.303, 21.433], [1.747, 4.8, 21.424], [6.745, 1.298, 19.269], [4.817, 5.686, 15.522], [7.22, 3.377, 14.168], [9.226, 10.117, 17.031], [4.329, 10.051, 22.531], [7.656, 1.78, 15.231], [6.696, 8.149, 19.034], [4.263, 1.351, 18.519], [7.971, 4.785, 17.646], [1.746, 1.302, 21.424], [9.583, 6.552, 22.527], [1.404, 4.892, 19.368], [5.627, 4.801, 22.9], [4.208, 4.612, 18.803], [4.33, 6.55, 22.53], [5.582, 3.051, 20.946], [7.969, 1.422, 17.29], [6.273, 6.012, 17.002], [1.522, 8.295, 19.322], [3.185, 8.302, 22.952], [3.872, 6.674, 17.305], [0.378, 1.303, 22.895], [9.409, 1.314, 18.819], [6.745, 4.898, 19.312], [6.672, 10.158, 17.277], [0.109, 3.002, 18.789], [2.857, 10.052, 21.14], [8.106, 10.053, 21.143], [5.626, 8.302, 22.905], [2.753, 8.285, 17.779], [7.717, 8.22, 15.383], [1.195, 5.797, 14.957], [5.46, 4.061, 14.483], [3.252, 0.999, 14.414], [1.113, 7.078, 12.344], [3.115, 3.238, 13.967], [5.575, 9.994, 15.287], [4.02, 9.537, 17.097], [10.492, 9.27, 15.335], [3.254, 6.85, 14.669], [9.721, 4.178, 11.983], [1.377, 1.26, 19.305], [2.71, 1.14, 16.765], [6.592, 3.122, 17.324], [8.162, 6.96, 14.088]]}, "structure_after_r2SCAN": {"cell_angstrom": [10.5, 10.5, 28.0], "elements": "O O O Si O Si Si Si Si O O O Si O O Si O O Si O Si O O Si O Si O Si O Si O O O O O Si O O Si O Si O O O O O O Si O O O O O O O Si O Si Si Si Si O Si O O O O O Si O O O O Hf O Hf Hf O O O O O O O O O Hf Hf O O O Hf O Hf O O O O Hf O Hf O O O Hf O Hf Hf O O O O Hf Hf Hf O Hf Hf O Hf O O O Hf Hf Hf O O O Hf O Hf O O O O O O O O Hf O O O Ta O Na O O Na Na Na O Na O O O Na O Ta", "tags": "1010011110010111110000110000100011111101010100100001000111101011010101002212212212222111212111222221221121112122122111121111221212211121211112221111111111111111", "positions_angstrom": [[3.187, 5.608, 9.684], [8.64, 5.703, 7.324], [2.072, 9.742, 8.903], [5.654, 4.928, 6.514], [6.681, 10.021, 8.624], [5.383, 0.374, 8.42], [0.755, 4.058, 11.796], [4.076, 6.722, 10.463], [1.823, 4.947, 9.039], [6.353, 4.644, 7.961], [8.553, 8.902, 7.206], [1.286, 2.528, 12.087], [1.719, 0.686, 8.305], [7.516, 0.42, 11.438], [5.408, 6.953, 13.84], [8.945, 0.67, 10.715], [4.381, 9.781, 7.746], [10.309, 0.414, 11.584], [2.967, 1.622, 5.736], [2.766, 3.223, 5.425], [8.082, 9.222, 8.703], [2.188, 3.916, 7.794], [7.765, 7.912, 9.628], [1.254, 1.144, 11.262], [8.873, 7.211, 5.177], [7.969, 4.474, 8.171], [9.904, 9.843, 5.165], [2.728, 4.519, 6.379], [8.914, 2.216, 10.304], [0.227, 0.651, 5.706], [0.451, 7.987, 6.546], [4.494, 1.259, 5.242], [7.221, 3.366, 12.099], [9.138, 10.176, 9.454], [8.209, 4.55, 9.755], [3.323, 8.829, 8.502], [1.4, 1.499, 9.669], [5.964, 8.952, 11.306], [8.563, 2.838, 5.783], [2.455, 0.212, 11.804], [8.208, 5.837, 5.753], [5.101, 0.743, 9.983], [2.876, 1.287, 7.33], [5.072, 0.676, 12.502], [8.455, 3.114, 7.397], [5.592, 3.574, 5.649], [1.475, 5.036, 12.768], [9.53, 8.482, 5.992], [0.432, 0.506, 7.322], [6.58, 5.996, 5.706], [1.726, 0.815, 5.044], [3.976, 8.184, 9.788], [4.114, 5.325, 6.64], [0.811, 6.047, 8.333], [7.326, 1.817, 5.368], [6.786, 7.597, 10.904], [3.86, 9.178, 13.398], [3.55, 0.237, 13.035], [3.983, 7.582, 13.37], [1.43, 6.865, 7.081], [5.926, 0.079, 11.266], [1.761, 5.754, 5.93], [8.421, 3.579, 11.053], [0.992, 4.26, 10.193], [8.563, 4.352, 5.097], [3.462, 6.987, 11.932], [5.712, 1.647, 7.481], [5.677, 6.446, 10.534], [5.797, 2.002, 5.91], [7.656, 7.11, 12.172], [2.737, 7.598, 7.711], [9.898, 2.016, 5.402], [7.638, 3.096, 20.852], [9.112, 10.095, 22.237], [7.709, 5.077, 14.781], [9.114, 3.095, 22.237], [1.275, 8.345, 21.134], [9.707, 7.177, 14.006], [-0.092, 4.843, 22.605], [2.388, 6.595, 20.849], [0.954, 6.645, 17.04], [5.109, 6.597, 20.656], [7.967, 1.346, 22.666], [2.716, 4.845, 22.664], [7.636, 6.598, 20.853], [8.703, 3.172, 16.91], [4.963, 2.973, 18.589], [10.023, 6.626, 18.557], [-0.093, 8.346, 22.608], [3.655, 8.348, 18.956], [5.108, 10.095, 20.656], [4.787, 10.14, 18.455], [1.013, 3.272, 17.058], [2.11, 4.888, 17.413], [-0.139, 3.094, 20.649], [5.156, 1.345, 22.612], [2.39, 3.095, 20.849], [7.967, 8.347, 22.666], [3.862, 3.094, 22.239], [0.964, 9.604, 16.871], [6.525, 1.346, 21.141], [2.715, 1.346, 22.662], [2.884, 4.531, 15.615], [9.038, 8.46, 18.723], [6.527, 4.846, 21.139], [8.523, 6.655, 17.026], [4.901, 6.546, 18.56], [-0.264, 10.205, 18.474], [-0.141, 10.094, 20.65], [8.994, 4.856, 18.759], [-0.141, 6.596, 20.65], [7.968, 4.848, 22.665], [7.621, 8.548, 17.254], [6.523, 8.347, 21.142], [1.277, 4.844, 21.134], [6.312, 1.376, 18.974], [4.443, 5.7, 15.307], [6.851, 3.344, 14.085], [8.792, 10.178, 16.818], [3.859, 10.095, 22.24], [7.144, 1.657, 15.027], [6.244, 8.185, 18.793], [3.84, 1.409, 18.219], [7.554, 4.826, 17.321], [1.276, 1.346, 21.133], [9.112, 6.596, 22.237], [0.95, 4.934, 19.078], [5.156, 4.845, 22.61], [3.77, 4.648, 18.535], [3.86, 6.594, 22.24], [5.111, 3.094, 20.655], [7.536, 1.431, 17.122], [5.868, 6.102, 16.752], [1.073, 8.338, 19.026], [2.714, 8.345, 22.662], [3.444, 6.708, 17.06], [-0.093, 1.346, 22.605], [8.97, 1.353, 18.617], [6.308, 4.933, 19.01], [6.25, 10.17, 17.065], [-0.332, 3.04, 18.5], [2.387, 10.096, 20.85], [7.636, 10.096, 20.853], [5.155, 8.345, 22.615], [2.324, 8.322, 17.493], [7.455, 8.314, 15.139], [0.908, 5.765, 14.79], [5.097, 4.093, 14.224], [3.181, 1.094, 14.285], [1.032, 7.17, 12.408], [2.934, 3.273, 13.785], [5.431, 10.44, 15.018], [3.598, 9.573, 16.821], [9.99, 9.307, 15.107], [2.976, 6.971, 14.46], [9.636, 4.136, 11.967], [0.945, 1.298, 18.998], [2.291, 1.178, 16.509], [6.148, 3.197, 16.994], [7.919, 6.887, 14.07]]}, "run_times": ["melt and quench of 2 cells with the learned potential PET-MAD, 64 runs (160 atoms): 1,994 to 6,026 s each on 4 vCPUs (AMD EPYC, Intel Xeon).", "r²SCAN relaxation, 127 runs (160 atoms): 106 to 1,113 s each on 16 vCPUs (AMD EPYC, Intel Xeon).", "HSE06 single point, 4 runs (160 atoms): 590 to 739 s each on 16 vCPUs (AMD EPYC, Intel Xeon)."]}